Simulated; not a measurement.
{"material": "amorphous B₆₆C₃₄ at 2.895 g/cm³", "family": "covalent amorphous films", "design": {"base": "B", "second": "C", "second_percent": 34, "third": null, "third_percent": 0, "fourth": null, "fourth_percent": 0, "packing": 105}, "nominal_atomic_percent": {"B": 66.0, "C": 34.0}, "method": "Learned potentials (NEPs) cooled 6 melts of about 100 atoms (starting temperature 3300 to 3800 K) at 7.2 to 8.3 K/ps, at the design's density. Of several coolings of each, the amorphous one of lowest energy was annealed by the learned potential PET-MAD. The amorphous ones were 6 from NEP89. r²SCAN+rVV10 then relaxed each glass's atoms at 0 K. Springs hindered gas molecules from forming while it was hot, and where there is Si they also hinder any O from bonding to C or H. The density is an input. So fast a quench leaves far more dangling bonds than a real film has, and the composition may really crystallise or unmix. VASP then calculated the cells in r²SCAN+rVV10 at one k-point, without spin. A cell counts as relaxed if no force is over 0.15 eV/Å. A learned potential proposes how the ions follow a strain or a field, and directions in which it slides are pinned. That can leave one cell's modulus a fifth too high. The moduli are Voigt's averages, an upper bound. Neighbours are counted within 0.4 Å of the sum of their covalent radii but not across four-membered rings, and their means are over the atoms other than hydrogen. The mean bond length averages each kind of bond's median, and leaves out bonds to hydrogen. The formation energy is from the elements' crystals and molecules, whose runs had their own cutoff and k-meshes, with no correction. The electrons' responses are plain r²SCAN's. The spectrum is of independent electrons on a finer mesh, with the empty bands raised by HSE06's shift. The index is at 633 nm, from ε∞ in a finite field, with that spectrum's dispersion. A defect's absorption can pull a cell's index below √ε∞.", "check_against_measurements": {"summary": "Against measurements on deposited films, at their measured densities, this method's mean error, and its root-mean-square error in a change, were: Young's modulus 15% high and 31% (9 cases, and 4 with no value); index 31% high and 76% (10 cases, and 7 with no value); dielectric constant κ 4% low and 23% (13 cases, and 1 with no value). Over amorphous materials of all sorts, they were 1% high and 2% for 50 bond lengths, and 1% high and 13% for 53 coordination numbers. The index did no better than predicting no change. No formation energy or thermal conductivity was compared.", "properties": {"Young's modulus": {"bar": "missed, with an error in a change of 31%, against a bar of 22% and 143% for predicting no change", "least_change_taken_as_resolved": "37%"}, "dielectric constant κ": {"bar": "missed, with an error in a change of 23%, against a bar of 15% and 40% for predicting no change", "least_change_taken_as_resolved": "27%"}, "mean bond length": {"bar": "missed, with an error in a change of 2.7% among films, against a bar of 2% and 22% for predicting no change", "least_change_taken_as_resolved": "4%"}, "mean coordination number": {"bar": "missed, with an error in a change of 13% (15% among films), against a bar of 10% and 69% for predicting no change", "least_change_taken_as_resolved": "17%"}}, "failed": {"refractive index": "an error in a change of 76%, against a bar of 3.5% and 18% for predicting no change"}}, "caution": "Some of these results are doubtful; see the notes after them.", "density_g_per_cm3": {"mean": 2.895, "standard_error": 0.0, "cells": 6}, "youngs_modulus_gpa": {"mean": 518.979, "standard_error": 7.98, "cells": 4}, "mean_coordination": {"mean": 5.177, "standard_error": 0.023, "cells": 6}, "mean_bond_length_angstrom": {"mean": 1.677, "standard_error": 0.002, "cells": 6}, "formation_energy_ev_per_atom": {"mean": 0.364, "standard_error": 0.015, "cells": 6}, "pressure_gpa": {"mean": 21.233, "standard_error": 0.994, "cells": 6}, "reuss_lower_bound_on_youngs_modulus_gpa": 505.203, "neighbours": {"B": {"B": {"number": 3.641, "median_distance_angstrom": 1.773}, "C": {"number": 1.874, "median_distance_angstrom": 1.602}}, "C": {"B": {"number": 3.637, "median_distance_angstrom": 1.602}, "C": {"number": 0.882, "median_distance_angstrom": 1.519}}}, "notes_on_the_results": {"remarks": ["Cell 1 gave no response to a field. The electrons didn't reach self-consistency.", "Cell 1 gave no elastic constants. The learned potential, which proposes the ions' moves, kept sliding into other minima.", "Cell 2 gave no elastic constants. The learned potential, which proposes the ions' moves, kept sliding into other minima.", "Cell 3 gave no response to a field. Its Born charges missed their sum rule by over 0.1 e an atom, as a stalled run's can, and it is left out.", "Cell 4 gave no response to a field. The electrons didn't reach self-consistency.", "Cell 2's response to a field is kept, but is doubtful. Its gap in r²SCAN is under 0.25 eV on the spectrum's finer mesh, and defect levels often inflate such a cell's ε∞, which here is 18.3.", "HSE06's highest filled and lowest empty levels at Γ, which may be a defect's, lie 0.79, 1.07, 0.69, 0.70 eV apart in the cells. It puts the six levels on each side of the gap 0.57 eV further apart, on average, than r²SCAN does."]}, "run_times": ["melt and quenches on learned NEPs in LAMMPS, and an anneal on PET-MAD-S 1.6, 6 runs (100 atoms): 6,248 to 6,517 s each on 4 vCPUs (AMD EPYC).", "r²SCAN+rVV10 relaxation in VASP, 6 runs (100 atoms): 391 to 756 s each on 16 vCPUs (AMD EPYC).", "r²SCAN response to a field in VASP, with no result, 2 runs: 2,272 to 2,503 s each on 16 vCPUs (AMD EPYC).", "r²SCAN+rVV10 elastic constants in VASP, with no result, 2 runs: 192 to 501 s each on 16 vCPUs (AMD EPYC, Intel Xeon).", "HSE06 levels in VASP, 4 runs (100 atoms): 36 to 59 s each on 16 vCPUs (AMD EPYC, Intel Xeon).", "r²SCAN optical spectrum in VASP, 4 runs (100 atoms): 142 to 250 s each on 16 vCPUs (AMD EPYC).", "r²SCAN response to a field in VASP, 2 runs (100 atoms): 717 to 2,289 s each on 16 vCPUs (AMD EPYC).", "r²SCAN+rVV10 force constants in VASP (100 atoms): 550 s on 16 vCPUs (AMD EPYC).", "a step, with no result: 5,217 s on 16 vCPUs (AMD EPYC).", "r²SCAN+rVV10 elastic constants in VASP, 4 runs (100 atoms): 821 to 1,207 s each on 16 vCPUs (AMD EPYC)."]}